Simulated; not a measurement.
{"title": "On CuCl₂(001), one Cu atom takes 2 PMe₃", "sort": "ligand addition", "process": "A model of a step in thermal atomic layer etching. Materials and reagents are varied systematically, so this pair needn't be a known or workable etch.", "surface": "CuCl₂(001). The reacting atom is one of the top Cu atoms, chosen for its low coordination. It starts with 4 Cl as neighbours, of which no Cl is terminal.", "notation": "Each energy is that of its equation's right side less the left, so it's negative where energy is released. What isn't in square brackets is a gas. PMe₃ is trimethylphosphine.", "series": [{"series": "On chlorides, heavier halides and chlorinated surfaces, a metal atom takes 2 PMe₃", "what_changes": "the surface", "here": "CuCl₂(001)"}, {"series": "On CuCl₂(001), one Cu atom takes 2 of a neutral base", "what_changes": "the ligand", "here": "PMe₃"}, {"series": "On CuCl₂(001), one Cu atom takes one PMe₃ after another", "what_changes": "their number", "here": 2}], "method": {"slab": "The slab was cut from the crystal, at r²SCAN+rVV10's lattice, as a stoichiometric and nonpolar one whose ending the learned potential PET-MAD chose. Both its sides were relaxed in r²SCAN+rVV10 before its lowest atoms were held. Its ions start in high spin, all parallel. The searches for lower electronic states keep that order, and no Hubbard U is used. For this record DFT relaxed all but the 30 held atoms of the slab's 90 (Cu₃₀Cl₆₀), in a periodic cell of 13.04 by 13.04 Å at 101° (1.67 nm²) that is 27.5 Å high.", "dft": "Plane-wave PAW DFT in our DFT code, with a cutoff of 570 eV (around which the plane waves fade out), the Γ point alone, Gaussian smearing of 0.02 eV and a dipole correction. Each gas is one molecule in a box, at the same cutoff. Structures were converged on r²SCAN+rVV10's own forces, to 0.03 eV/Å unless a doubt says otherwise, by our optimiser, in which a learned potential only chooses the next point. Each energy is then a single point with a search for lower electronic states, magnetic ones included. The values in HSE06-D3(BJ), rev-vdW-DF2 and RPBE are such single points on r²SCAN+rVV10's structures, and not those methods' own minima or saddles. RPBE has no dispersion term, so can put a state that dispersion binds, as it does a large adsorbed molecule, far too high.", "search": "Each changed surface was searched with the potential PET-MAD-S 1.6, learned from r²SCAN without spin, with D3(BJ) added, in 144 to 480 relaxations from random starts, short hot dynamics, ligands placed anew and hops of anions. The lowest forms were then annealed and ranked again by a second learned potential, for further starts. Only forms in which every ligand is whole and bonded to the reacting atom, and no other metal atom has moved by over 1.6 Å, were counted. Those counts include a deeper search, from new starts and with more moves of anions, for the surface with 2 PMe₃ on its Cu atom and the surface without its Cu atom and 2 Cl. The vacancy was also searched without the limit on moves, which gained 0.1 eV at most. Molecules' shapes and spins were searched with the learned potential OrbMol-v2. DFT relaxed the lowest one or few of each, and its own lowest is given. A lower form may exist.", "crystal": "The bulk crystal is CuCl₂ in the space group C2/m, relaxed in r²SCAN+rVV10, with a 7×7×4 mesh of k-points. It starts as a ferromagnet, and its largest moment in μB ends at 0.7 in HSE06-D3(BJ), 0.5 in RPBE, 0.5 in rev-vdW-DF2 and 0.6 in r²SCAN+rVV10."}, "known_errors": ["This sort of step hasn't been checked against measurements on surfaces.", "A search with twice the effort and another seed led DFT to a form of one of the changed surfaces over 0.1 eV lower in 11 of 46 repeated cases (by up to 1.33 eV). Those repeats were made without any deeper search. On halides, slabs with 1.5 to 2.1 times the atoms changed 12 cases' energies by 0.076 eV on average (2.1% of their mean size), and by at most 0.22. VASP, on the same structures and where it found the same total moments, changed 26 cases' energies by 0.035 eV on average (1.3% of their mean size), and by at most 0.18. A finer k-mesh changed 24 cases' energies by 0.007 eV on average (0.2% of their mean size), and by at most 0.08.", "With two or more ligands on the atom, one search alone can miss a far lower form. ", "Molecules and crystals passed our check of the changes between like cases, against measured or tabulated enthalpies, which include the vibrations that these energies lack. r²SCAN+rVV10's mean errors, with their shares of the enthalpies' mean size, were 0.17 eV (5%) for 19 sublimations of halides, 0.10 eV (9%) for 13 gaseous dimers and adducts, 0.31 eV (33%) for 9 gas reactions that each exchange two to four F for Cl (half of it from InF₃ alone) and 0.33 eV (35%) for 4 reactions that form gaseous acetylacetonates. In the first two groups its values mostly lie above the enthalpies. On r²SCAN+rVV10's structures the four shares were 4, 8, 50 and 52% in HSE06-D3(BJ); 11, 10, 39 and 46% in rev-vdW-DF2; 43, 42, 41 and 53% in RPBE; 4, 5, 35 and 24% in ωB97M-V.", "Energies are electronic ones, extrapolated to no smearing, with no zero-point, thermal or entropy terms and no spin–orbit coupling. They hold for this slab and coverage, and the slab's size wasn't varied for this case.", "These are differences between minima. No barrier was calculated, nor any decomposition of the ligands, and each gas is the one written molecule, though some would condense or form larger ones."], "doubts": ["Some of these results are doubtful; see the notes after them."], "values": [{"quantity": "energy to take up the last ligand", "definition": "[the surface with 1 PMe₃ on its Cu atom] + PMe₃ → [the surface with 2 PMe₃ on its Cu atom]", "eV": {"r²SCAN+rVV10": -0.9, "HSE06-D3(BJ)": -0.59, "rev-vdW-DF2": -1.26, "RPBE": -0.51}, "agreement": "The 3 methods with dispersion agree on the sign, and span 0.67 eV, or 74% of r²SCAN+rVV10's value. RPBE, without dispersion, has the same sign as r²SCAN+rVV10."}, {"quantity": "energy for the atom to leave with its ligands", "definition": "[the surface with 2 PMe₃ on its Cu atom] → [the surface without its Cu atom and 2 Cl] + CuCl₂(PMe₃)₂", "eV": {"r²SCAN+rVV10": 2.26, "HSE06-D3(BJ)": 2.13, "rev-vdW-DF2": 2.67, "RPBE": 0.04}, "agreement": "The 3 methods with dispersion agree on the sign, and span 0.54 eV, or 24% of r²SCAN+rVV10's value. RPBE, without dispersion, has the same sign as r²SCAN+rVV10."}, {"quantity": "energy for the atom to leave as its plain halide", "definition": "[the starting surface] → [the surface without its Cu atom and 2 Cl] + CuCl₂", "eV": {"r²SCAN+rVV10": 3.57, "HSE06-D3(BJ)": 3.71, "rev-vdW-DF2": 2.79, "RPBE": 1.26}, "agreement": "The 3 methods with dispersion agree on the sign, and span 0.92 eV, or 26% of r²SCAN+rVV10's value. RPBE, without dispersion, has the same sign as r²SCAN+rVV10."}, {"quantity": "energy of the whole removal from this site", "definition": "[the starting surface] + 2 PMe₃ → [the surface without its Cu atom and 2 Cl] + CuCl₂(PMe₃)₂", "eV": {"r²SCAN+rVV10": 0.48, "HSE06-D3(BJ)": 0.72, "rev-vdW-DF2": 0.12, "RPBE": -0.63}, "agreement": "The 3 methods with dispersion agree on the sign, and span 0.60 eV, or 125% of r²SCAN+rVV10's value. RPBE, without dispersion, has the opposite sign to r²SCAN+rVV10."}, {"quantity": "energy of the whole removal from the bulk crystal", "definition": "[one Cu atom's share of the bulk crystal] + 2 PMe₃ → CuCl₂(PMe₃)₂", "eV": {"r²SCAN+rVV10": -1.07, "HSE06-D3(BJ)": -0.88, "rev-vdW-DF2": -1.11, "RPBE": -1.36}, "agreement": "The 3 methods with dispersion agree on the sign, and span 0.23 eV, or 21% of r²SCAN+rVV10's value. RPBE, without dispersion, has the same sign as r²SCAN+rVV10."}], "notes": ["In 4 of the slabs the program warned of a lower magnetic state than the order that is kept.", "In the search for the surface with 1 PMe₃ on its Cu atom, the learned potential met a form 1.05 eV below its own lowest, in which a ligand broke up or bonded to another atom than a metal's, and which DFT didn't calculate. That form was passed over, so the state may be metastable.", "In the search for the surface with 2 PMe₃ on its Cu atom, the learned potential met a form 1.58 eV below its own lowest, in which a ligand broke up or bonded to another atom than a metal's, and which DFT didn't calculate. That form was passed over, so the state may be metastable.", "For the surface with 2 PMe₃ on its Cu atom, a form whose total moment is 26 μB larger lies only 0.07 eV higher in r²SCAN+rVV10. The other methods didn't calculate it.", "With 2 PMe₃, the Cu atom has moved 2.8 Å from its site, and is already partly removed.", "In RPBE and rev-vdW-DF2 a slab has next to no gap where r²SCAN+rVV10 gives it one, so those values are less sure.", "HSE06-D3(BJ)'s values are less sure, since the program warned of the surface with 1 PMe₃ on its Cu atom and the surface without its Cu atom and 2 Cl (changed order, lower energy magnetic state).", "rev-vdW-DF2's values are less sure, since the program warned of the starting surface, the surface with 1 PMe₃ on its Cu atom, the surface without its Cu atom and 2 Cl and CuCl₂ (lower energy magnetic state, changed order, unconfirmed state, fractionally occupied shell).", "RPBE's values are less sure, since the program warned of the starting surface, the surface with 1 PMe₃ on its Cu atom, the surface without its Cu atom and 2 Cl and CuCl₂ (lower energy magnetic state, changed order, unconfirmed state, changed orbitals)."], "states": {"about": "All of these are r²SCAN+rVV10's, unless a key names another method. An atom's number is its place in the cell, and a bonded neighbour is any atom within about 1.3 times the sum of the covalent radii. Atoms' moments are Hirshfeld's. A slab's gap and edges are those of the whole thin slab at its k-points, surface states and underside included, so they aren't the material's own. Where a molecule has no bound empty level, its LUMO is a state of its box. The dipole is the whole cell's, and is positive where its positive end is on top. Numbers differ from state to state. Positions are those of the reacting atom, its ligands and their bonded neighbours, or of the atoms around a vacancy, with the vacuum along +z.", "each": [{"state": "the starting surface", "formula": "Cu₃₀Cl₆₀", "bonded_neighbours_Å": {"Cu22": "Cl46 2.28, Cl54 2.28, Cl73 2.28, Cl81 2.28"}, "bonds_that_tie_it_to_the_surface_Å": {"Cu22": [2.28, 2.28, 2.28, 2.28]}, "bader_charges_e": {"Cu22": 1.01}, "moments_muB": {"cell": 30.0, "Cu22": 0.58, "sizes on the other Cu": "0.58 to 0.58"}, "gap_eV": {"r²SCAN+rVV10": 0.87, "HSE06-D3(BJ)": 2.53}, "band_edges_from_the_vacuum_eV": {"r²SCAN+rVV10": {"highest_filled": -7.12, "lowest_empty": -6.25}, "HSE06-D3(BJ)": {"highest_filled": -7.99, "lowest_empty": -5.46}}, "dipole_e_Å": 0.0, "positions_Å": "Cu22 5.84 7.99 13.11; Cl46 7.50 8.77 11.75; Cl54 5.40 6.21 11.75; Cl73 6.27 9.77 14.47; Cl81 4.18 7.21 14.47"}, {"state": "the surface with 1 PMe₃ on its Cu atom", "formula": "Cu₃₀PC₃H₉Cl₆₀", "other_starts_relaxed_by_dft_lie_higher_by_eV": [0.0, 0.02, 0.14], "bonded_neighbours_Å": {"Cu22": "P91 2.28, Cl73 2.30, Cl55 2.38, Cl46 2.39, Cl81 2.41"}, "bonds_that_tie_it_to_the_surface_Å": {"Cu22": [2.3, 2.38, 2.39, 2.41]}, "ligands'_bonds_to_metal_atoms_Å": ["PMe₃: P91–Cu22 2.28"], "rise_from_its_starting_place_Å": 1.46, "bader_charges_e": {"Cu22": 0.84, "P91": 1.91, "sum over the ligands": 0.47}, "moments_muB": {"cell": 30.0, "Cu22": 0.5, "P91": 0.18, "sizes on the other Cu": "0.57 to 0.60"}, "gap_eV": {"r²SCAN+rVV10": 0.5, "HSE06-D3(BJ)": 2.1}, "dipole_e_Å": 1.26}, {"state": "the surface with 2 PMe₃ on its Cu atom", "formula": "Cu₃₀P₂C₆H₁₈Cl₆₀", "other_starts_relaxed_by_dft_lie_higher_by_eV": [0.07, 0.29, 0.53, 0.59], "bonded_neighbours_Å": {"Cu22": "P104 2.28, P91 2.36, Cl81 2.32, Cl73 2.45, Cl55 2.45"}, "bonds_that_tie_it_to_the_surface_Å": {"Cu22": [2.32, 2.45, 2.45]}, "ligands'_bonds_to_metal_atoms_Å": ["PMe₃: P91–Cu22 2.36", "PMe₃: P104–Cu22 2.28"], "rise_from_its_starting_place_Å": 2.72, "bader_charges_e": {"Cu22": 0.7, "P91": 1.82, "P104": 1.84, "sum over the ligands": 0.78}, "moments_muB": {"cell": 2.0, "Cu22": 0.35, "sizes on the other Cu": "0.52 to 0.57"}, "gap_eV": {"r²SCAN+rVV10": 0.71, "HSE06-D3(BJ)": 2.26}, "band_edges_from_the_vacuum_eV": {"r²SCAN+rVV10": {"highest_filled": -4.7, "lowest_empty": -4.0}, "HSE06-D3(BJ)": {"highest_filled": -5.61, "lowest_empty": -3.35}}, "dipole_e_Å": 2.3, "positions_Å": "Cu22 6.13 7.68 15.82; Cl55 7.60 6.53 14.23; Cl73 6.45 9.82 14.70; Cl81 4.27 7.09 14.57; P91 4.67 8.65 17.41; C92 4.82 8.23 19.18; C93 2.91 8.30 17.16; C94 4.80 10.46 17.42; H95 4.48 7.21 19.35; H96 4.15 8.91 19.73; H97 5.83 8.35 19.57; H98 2.34 8.76 17.98; H99 2.74 7.22 17.15; H100 2.58 8.70 16.21; H101 4.53 10.85 16.44; H102 4.12 10.86 18.18; H103 5.82 10.76 17.63; P104 7.76 7.12 17.33; C105 8.34 8.61 18.19; C106 9.32 6.35 16.83; C107 7.20 5.91 18.57; H108 8.85 9.23 17.44; H109 9.04 8.35 18.98; H110 7.52 9.20 18.60; H111 9.93 6.20 17.72; H112 9.85 6.98 16.12; H113 9.13 5.39 16.35; H114 7.06 4.96 18.04; H115 7.97 5.78 19.33; H116 6.26 6.17 19.04"}, {"state": "PMe₃", "formula": "PC₃H₉", "bader_charges_e": {"P1": 1.6}}, {"state": "the surface without its Cu atom and 2 Cl", "formula": "Cu₂₉Cl₅₈", "other_starts_relaxed_by_dft_lie_higher_by_eV": [0.18, 0.59], "bonded_neighbours_Å": {"Cl53": "Cu24 2.13, Cu10 2.65", "Cl45": "Cu18 2.13, Cu6 2.65", "Cu24": "Cl53 2.13, Cl84 2.23, Cl61 2.26, Cl81 2.55", "Cu18": "Cl45 2.13, Cl69 2.23, Cl39 2.26, Cl70 2.55", "Cu10": "Cl54 2.27, Cl51 2.28, Cl62 2.29, Cl59 2.32, Cl53 2.65", "Cu6": "Cl54 2.27, Cl51 2.28, Cl46 2.29, Cl43 2.32, Cl45 2.65"}, "moments_muB": {"cell": 29.0, "sizes on the other Cu": "0.57 to 0.59"}, "gap_eV": {"r²SCAN+rVV10": 0.5, "HSE06-D3(BJ)": 2.05}, "dipole_e_Å": 0.07, "positions_Å": "Cu6 9.26 7.32 13.03; Cu10 7.19 4.78 13.03; Cu18 7.91 10.75 12.78; Cu24 3.55 5.42 12.78; Cl45 7.45 8.87 11.88; Cl53 5.30 6.25 11.88"}, {"state": "CuCl₂(PMe₃)₂", "formula": "CuP₂C₆H₁₈Cl₂", "bonded_neighbours_Å": {"Cu1": "Cl2 2.25, Cl3 2.25, P17 2.26, P4 2.26"}, "bader_charges_e": {"Cu1": 0.68, "Cl2": -0.64, "Cl3": -0.64, "P4": 1.84, "P17": 1.84}, "moments_muB": {"molecule": 1.0, "Cu1": 0.46, "Cl2": 0.15, "Cl3": 0.15}, "homo_lumo_gap_eV": {"r²SCAN+rVV10": 1.05, "HSE06-D3(BJ)": 2.39}, "positions_Å": "Cu1 8.24 10.52 9.21; Cl2 6.95 9.95 7.46; Cl3 8.29 11.11 11.38; P4 8.70 8.36 9.69; C5 10.00 8.03 10.93; C6 7.20 7.64 10.42; C7 9.10 7.26 8.31; H8 10.03 6.97 11.19; H9 9.79 8.63 11.81; H10 10.97 8.33 10.53; H11 7.36 6.59 10.68; H12 6.39 7.73 9.70; H13 6.94 8.21 11.31; H14 8.33 7.37 7.55; H15 10.06 7.54 7.87; H16 9.15 6.22 8.64; P17 8.40 12.66 8.52; C18 8.69 12.96 6.75; C19 6.79 13.44 8.84; C20 9.59 13.73 9.37; H21 7.96 12.38 6.18; H22 9.69 12.62 6.49; H23 8.59 14.02 6.51; H24 6.79 14.49 8.53; H25 6.02 12.90 8.29; H26 6.58 13.37 9.91; H27 9.43 13.64 10.44; H28 9.47 14.77 9.06; H29 10.61 13.40 9.14"}, {"state": "CuCl₂", "formula": "CuCl₂", "bonded_neighbours_Å": {"Cu1": "Cl2 2.03, Cl3 2.03"}, "bader_charges_e": {"Cu1": 0.87, "Cl3": -0.43}, "moments_muB": {"molecule": 1.0, "Cu1": 0.49, "Cl2": 0.26, "Cl3": 0.26}}]}, "notes_on_the_results": {"doubts": ["In the surface with 2 PMe₃ on its Cu atom the moments of atoms far from the site differ from the starting surface's, and its energy includes that change.", "The single point of the surface with 2 PMe₃ on its Cu atom has a force of 0.14 eV/Å, where the run that made its structure had 0.02.", "The program warned of the electronic state or energy of the surface with 2 PMe₃ on its Cu atom (changed order, unconfirmed state)."]}, "run_times": ["r²SCAN+rVV10 relaxation in our DFT code, with the learned potential PET-MAD choosing the steps, 18 runs (87 to 116 atoms): 189 to 1,279 s each on 16 vCPUs (AMD EPYC, Intel Xeon).", "r²SCAN+rVV10 single point in our DFT code, with a search for lower electronic states, 18 runs (87 to 116 atoms): 120 to 873 s each on 16 vCPUs (AMD EPYC, Intel Xeon).", "search for low forms with the learned potential PET-MAD and D3(BJ), 7 runs (87 to 116 atoms): 1,030 to 2,395 s each on 16 vCPUs (AMD EPYC).", "search for low forms with the learned potential PET-MAD and D3(BJ) (90 atoms): 885 s on 32 vCPUs (Intel Xeon).", "rev-vdW-DF2 single point in our DFT code, with a search for lower electronic states, 5 runs (87 to 116 atoms): 92 to 869 s each on 16 vCPUs (AMD EPYC, Intel Xeon).", "RPBE single point in our DFT code, with a search for lower electronic states, 5 runs (87 to 116 atoms): 75 to 605 s each on 16 vCPUs (AMD EPYC).", "HSE06-D3(BJ) single point in our DFT code, with a search for lower electronic states, 5 runs (87 to 116 atoms): 19 to 56 s each on one H200.", "anneals by molecular dynamics, and relaxations with a learned potential, and not DFT, 4 runs (87 to 116 atoms): 63 to 110 s each on one shared H100.", "search for a molecule's low forms with the learned potential OrbMol-v2, 3 runs (3 to 29 atoms): 11 to 104 s each on 8 vCPUs (AMD EPYC).", "r²SCAN+rVV10 relaxation of a molecule in our DFT code, with the learned potential OrbMol-v2 choosing the steps, 3 runs (3 to 29 atoms): 23 to 258 s each on 16 vCPUs (AMD EPYC).", "r²SCAN+rVV10 single point of a molecule in our DFT code, with a search for lower electronic states, 2 runs (3 to 13 atoms): 38 to 78 s each on 8 vCPUs (AMD EPYC).", "rev-vdW-DF2 single point of a molecule in our DFT code, with a search for lower electronic states, 2 runs (3 to 13 atoms): 22 to 66 s each on 8 vCPUs (AMD EPYC).", "RPBE single point of a molecule in our DFT code, with a search for lower electronic states, 2 runs (3 to 13 atoms): 13 to 74 s each on 8 vCPUs (AMD EPYC).", "HSE06-D3(BJ) single point of a molecule in our DFT code, with a search for lower electronic states (13 atoms): 32 s on 8 vCPUs (AMD EPYC).", "ωB97M-V single point of a molecule in our DFT code, with a search for lower electronic states (13 atoms): 83 s on 8 vCPUs (AMD EPYC).", "r²SCAN+rVV10 single point of a molecule in our DFT code, with a search for lower electronic states (29 atoms): 183 s on 16 vCPUs (AMD EPYC).", "rev-vdW-DF2 single point of a molecule in our DFT code, with a search for lower electronic states (29 atoms): 94 s on 16 vCPUs (AMD EPYC).", "RPBE single point of a molecule in our DFT code, with a search for lower electronic states (29 atoms): 59 s on 16 vCPUs (AMD EPYC).", "HSE06-D3(BJ) single point of a molecule in our DFT code, with a search for lower electronic states, 2 runs (3 to 29 atoms): 17 to 18 s each on one H200.", "ωB97M-V single point of a molecule in our DFT code, with a search for lower electronic states, 2 runs (3 to 29 atoms): 19 to 22 s each on one H200.", "r²SCAN+rVV10 single point of the bulk crystal in our DFT code, with a search for lower electronic states (3 atoms): 8 s on 16 vCPUs (AMD EPYC).", "rev-vdW-DF2 single point of the bulk crystal in our DFT code, with a search for lower electronic states (3 atoms): 7 s on 16 vCPUs (AMD EPYC).", "RPBE single point of the bulk crystal in our DFT code, with a search for lower electronic states (3 atoms): 7 s on 16 vCPUs (AMD EPYC).", "HSE06-D3(BJ) single point of the bulk crystal in our DFT code, with a search for lower electronic states (3 atoms): 12 s on one H100."]}